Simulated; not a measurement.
{"formula": "AcPu2N4", "space_group": "Fd-3m", "property": "magnetic ground state among collinear orders", "method": {"name": "r²SCAN", "program": "dft", "known_error": "On compounds of Ce, Yb and the actinides in our tests, it told rightly whether a magnet has a net moment or is an antiferromagnet in 29 of 41, and gave moments to 30 of 43 that have no magnetic order."}, "notes": ["The moments are spins alone, and a site's is that within a sphere whose radius is about 0.4 of its atom's shortest bond.", "The values with spin–orbit coupling rest on a further run, with no atom moved and the spins started along c. All the others leave it out. A small change in an actinide's spin doesn't show that the coupling matters little.", "The polarisation is averaged over about 0.1 eV.", "A partly filled 5f shell has several states in r²SCAN, and a calculation can end in one that is up to 0.1 eV per atom above the lowest, with another gap and another ranking of the magnetic orders. In our tests, r²SCAN's volumes for metals with moments on plutonium ran from 6% too small to 10% too large.", "The moments on plutonium are the spins alone, without the orbital moment, which opposes the spin and is usually as large or larger. The real moments on plutonium, and their order, may be quite different, and in many such metals they vanish.", "The fillings of the 5f orbitals in these states weren't compared, so some of the difference between them may not be a coupling of the spins.", "r²SCAN can give a metal moments that are too large, or that the real one lacks, and can choose the wrong order."], "caution": "Some of these results are doubtful; see the notes after them.", "values": {"magnetic_order": "ferromagnetic", "kind_of_order_is_decided_in_this_method": true, "net_moment_μB_per_formula_unit": 7.0, "magnetisation_T": 0.66, "site_moments_μB": {"Pu": 3.42, "N": -0.18}, "spin_polarisation_at_fermi_level_percent": 100, "whole_band_gap_of_the_insulating_spin_eV": 2.41, "with_spin_orbit": {"sizes_of_spin_moments_μB": {"Pu": 3.25, "N": 0.19}, "net_spin_moment_μB_per_formula_unit": 6.71}, "without_it_on_the_same_k_points": {"sizes_of_spin_moments_μB": {"Pu": 3.42, "N": 0.18}, "net_spin_moment_μB_per_formula_unit": 7.0}, "list_of_orders": [{"order": "parallel spins", "energy_meV_per_magnetic_atom": 0}, {"order": "spins opposed in 1/4 of the Pu–Pu pairs at 3.52 Å and half at 6.10 Å", "energy_meV_per_magnetic_atom": 56}, {"order": "spins opposed in 1/3 of the Pu–Pu pairs at 3.52 Å and 2/3 at 6.10 Å", "energy_meV_per_magnetic_atom": 81}, {"order": "spins opposed in 2/3 of the Pu–Pu pairs at 3.52 Å and 2/3 at 6.10 Å", "energy_meV_per_magnetic_atom": 139}]}, "structure": {"origin_choice": 2, "cell": {"a": 9.969}, "sites": [["Ac", "8a", 0.125, 0.125, 0.125], ["Pu", "16d", 0.5, 0.5, 0.5], ["N", "32e", 0.2702, 0.2702, 0.2702]], "relaxed_in": "r²SCAN", "starting_structure": "a guess, made by putting other elements into another crystal's structure, and relaxing or resizing it with learned potentials"}, "ground_state": {"method": "r²SCAN", "program": "dft", "energy_above_hull_meV_per_atom": 1}, "notes_on_the_results": {"notes": ["By their coarse meshes of k-points, the list's energies can be several meV off.", "This is the lowest state found from five collinear starts. The list's distances and energies, per Pu, are from rougher runs with fewer k-points, on the structure relaxed from parallel spins. With the two compared states relaxed and with the full k-points, the best other state lies 57 meV per Pu higher. The list leaves out further states, from +147 up.", "It is a half-metal, with its gap in the minority spin. DFT can miss strong correlation in the 5f bands of plutonium, so the real states at the Fermi level may be quite different.", "Spin–orbit coupling takes the ground state's density of states at the Fermi level from 0.23 to 0.35 per eV per atom."]}}